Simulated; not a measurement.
{"property": "adsorption energy beyond DFT", "adsorbate": "EtOH", "adsorbate_name": "ethanol", "adsorbate_formula": "C2H6O", "surface": "bare Ru(0001)", "series": ["Adsorption of water and the alcohols, ROH, on bare Ru(0001), changing the group R", "Adsorption of ethyl compounds, EtX, on bare Ru(0001), changing the head group X", "Adsorption of EtOH on the close-packed faces of bare metals, changing the metal", "Adsorption of EtOH on the metals, nitrides and oxides that meet in selective deposition, changing the surface", "Adsorption of EtOH on Ru(0001), changing how the surface is ended"], "definition": "The energy of the slab with one adsorbate, less those of the relaxed clean slab and the free adsorbate, so that a negative one means binding. It has no zero-point, thermal or spin–orbit term.", "slab": "The slab was cut from the bulk crystal, with 4 atomic layers. The lowest 2 are held at the bulk's places. Its cell has 64 Ru, and one adsorbate on one side, which is 0.99 per nm².", "structures": "A value beyond DFT is from single points on r²SCAN+rVV10's lattice and structures, and not at its own minimum. The structure with the adsorbate is the lowest found in which it stays whole, from poses that learned potentials proposed. Its O is bonded to 1 Ru of the surface.", "methods": {"RPA": "Exact exchange and the RPA's correlation on PBEsol's orbitals, with PAW, cutoffs of 570 eV for the orbitals and 200 eV for the response, and the DFT code's own corrections for that cutoff and for the mesh. It takes the whole slab, without spin, in a cell 24 Å high, with a shifted 2×2 mesh, and the free adsorbate in a box. The slab has Fermi–Dirac smearing of 0.1 eV.", "the functionals": "Plane-wave PAW DFT, with a dipole correction and Gaussian smearing of 0.2 eV, extrapolated to none. r²SCAN+rVV10 relaxed the slabs at a cutoff of 570 eV with a shifted 2×2 mesh, and their energies are single points with a shifted 3×3 mesh. rev-vdW-DF2 and vdW-DF2 each relaxed the lowest structure and its references again, with no search of its own (so a looser form may be lower in it) and with the slab scaled to its own lattice, at 510 eV (570 for vdW-DF2). The free adsorbate is in a box, at Γ with 0.01 eV of smearing, relaxed from a conformer that the learned potential OrbMol chose. The DFT code's cutoffs are the middle of a smooth edge, and its single points have its search for lower electronic states. The slab's runs have no spin."}, "known_errors": {"beyond DFT": "Against 16 measured energies of NH₃ and small organic molecules on Cu, Ag, Au and Pt, RPA erred by 0.12 eV (18%) on average, and missed our marks for changes between like cases; r²SCAN+rVV10 erred by 0.22 eV (31%) in the same cases. In tests of convergence alone, a finer mesh or a higher response cutoff moved the RPA by 0.01 eV (1%) on average.", "the functionals": "Against 16 measured energies of NH₃ and small organic molecules on Cu, Ag, Au and Pt, r²SCAN+rVV10 failed our check. It missed them by 0.22 eV on average (31% of their mean), always binding too strongly, and changes between like cases by 0.22 eV (42%). The other methods' errors in the energies were 11% in rev-vdW-DF2, 34% in vdW-DF2 and 55% in RPBE (4 cases). Against the RPA on its own structures, on Cu, Ru, Mo and TiN, r²SCAN+rVV10 bound molecules more strongly by 0.42 eV on average (44%, in 38 cases), and atoms and radicals by 0.45 eV (12%, in 17). rev-vdW-DF2 did so by 21% and 13%. In 70 random cases, two searches that were at least as thorough as this one differed by over 0.05 eV in five (by up to 1.2 eV, or about 50%), and in a sixth only one of them found a minimum with the molecule whole. So a lower structure is missed in a few per cent or more. In 25 cases, 1.3 to 2 times the area moved the energy by 0.02 eV on average (1%), and 0.19 at most. On ten metallic faces two more held layers moved CO's and O's energies by 0.06 eV on average (2%), and by 0.13 at most."}, "adsorption_energy_eV": {"RPA": -0.65, "r²SCAN+rVV10": -1.01, "rev-vdW-DF2": -0.84, "vdW-DF2": -0.63}, "agreement": "All the methods agree on the sign.", "structure": {"about": "In Å, from the slab's nearest atom, with z along the outward normal.", "cell_ang": [[10.788, 0.0, 0.0], [-5.394, 9.343, 0.0], [0.0, 0.0, 27.0]], "adsorbate": ["C 2.05 -0.04 3.30", "C 0.77 -0.80 3.08", "O -0.11 0.01 2.25", "H 1.86 0.93 3.75", "H 2.58 0.13 2.35", "H 2.72 -0.62 3.93", "H 0.95 -1.76 2.58", "H 0.25 -0.98 4.02", "H -1.02 -0.32 2.34"], "nearest_atoms_of_the_slab": ["Ru 0.00 0.00 0.00", "Ru 2.71 0.00 -0.04", "Ru 1.35 -2.36 -0.05", "Ru -2.73 0.00 -0.05", "Ru -1.37 -2.35 -0.05", "Ru 1.35 2.36 -0.05", "Ru -1.37 2.36 -0.05", "Ru 4.04 2.34 -0.04", "Ru 5.39 0.00 -0.04", "Ru 4.04 -2.33 -0.04"]}, "run_times": ["the RPA on PBEsol's orbitals, in the DFT code, 2 runs (64 to 73 atoms): 193 to 204 s each on one H100.", "the RPA on PBEsol's orbitals, for the free adsorbate, in the DFT code (9 atoms): 27 s on one H100."]}